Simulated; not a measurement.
{"film": "amorphous In–Sn oxide (In:Sn = 5:1)", "defect": "one added H", "series": "Added H atoms in amorphous In–Sn oxide (In:Sn = 5:1), from site to site", "method": "Plane-wave PAW DFT in our DFT code, at the one k-point (¼, ¼, ¼) and at the film's own fixed lattice. r²SCAN found the structures, with the middle of a smooth cutoff at 330 eV in the searches and then at 540 eV. HSE06, DD-PBE0 and HISS are single points at those structures, at 510 eV. DD-PBE0 has 1/ε∞ = 0.242 of exact exchange, by the film's calculated ε∞, and HISS is a double range-separated hybrid. An even number of electrons was relaxed without spin, and then tested for a lower magnetic state in r²SCAN, but in the hybrids only at saddles with a narrow gap. \"HSE06, relaxed\" is no single point, but has each structure converged again in HSE06. At each charge DFT relaxed starting structures about the site, and for a full shell that stayed there a learned potential proposed more. The lowest form at the site was taken, which needn't be the lowest in the cell. Where hops were searched, it then settled, step by step, into any lower minimum that it reaches with its electrons kept, either over less than 0.2 eV or, if that minimum is no hop away, by a way no higher than its lowest hop. Values are for the settled form unless they say otherwise. H was searched throughout one sphere, of radius 3.5 Å about an O, so its forms lie at different places. At +1 it's a hydroxyl. At −1 it was searched as H⁻ on metal, and separately as a hydroxyl beside two electrons that metals trap within 4.2 Å of the H, and a level takes the lower of those in each method unless it says otherwise. That second search mostly began by drawing two metals together as the O between them made way, or by making room for a lone pair on any Sn, Sb or Ge. It had no learned potential, hops or settling, so how fast its form arises is unknown, and charge 0 wasn't started from it. A hop moves an O or H by over 1.5 Å to another site, or changes what an H is bonded to. It keeps any trapped electrons at every minimum and saddle on its way, and in r²SCAN has a barrier back of at least 0.15 eV. Its barrier is r²SCAN's highest saddle over the start, with no zero-point energy or correction for images. Where it has several, those within 0.1 eV of that one were tested too, and some lower ones, as where its prefactor is large. Its rate adds the waiting time over any of them that lengthens the wait by a quarter or more in some method. An untested one may still be the slowest. A rate is along that one way, and counts no time in any minimum but the start. A hop's end may fall further. A single hop may be undone, so these aren't the activation energies of diffusion. Climbing-image nudged elastic bands (NEBs) ran towards the likeliest neighbouring minima. A saddle was sought at each hump, and any that converged was relaxed down both sides, until saddles, or NEBs with no hump, joined the two ends, or a few rounds had run. The lowest hops found are given, with each sort of end in turn. Rates are from harmonic transition-state theory with quantum modes and no thermal expansion, times Skodje and Truhlar's tunnelling factor for a parabolic barrier. A prefactor is one saddle's rate divided by exp(−barrier/kT), so it includes the zero-point energy, which the barrier leaves out. Every method's rate has r²SCAN's prefactor, in which any other mode within 15 cm⁻¹ of zero counts as 15. The modes are the whole cell's, at the lower cutoff. Structures and charges are r²SCAN's. A metal counts as bonded to O and to H within 2.65 and 2.45 Å for In and 2.6 and 2.35 Å for Sn. A bond to O is broken or made if it passes that by 0.15 Å on both sides. Coordinates are in Å from the O, the vacant site, the H or the middle of two H.", "film's_making": "The film is modelled by 6 cubic and periodic cells of 155 atoms, with no surface and no hydrogen of their own. They're fully oxidised (In at +3, Sn at +4), so no cation dopes them, and they have no carriers. A learned potential cooled each from a melt, at 30 K/ps from 1,900 to 700 K, at no pressure. Its cations began mixed at random, and cells so small can't show whether they would separate. 3 more of this film's cells were dropped for beginning to crystallise. r²SCAN relaxed the cells to zero pressure, though a cube keeps a shear stress, mostly of 1 to 2 GPa, and aged them: it put a vacancy (neutral, and +2) or a proton at each O, or a hydride beside each metal atom, relaxed, undid that and relaxed again, and kept forms that were over 0.04 eV lower with no O–O or metal–metal bond. A wider search can still find lower ones. A sputtered or ALD film isn't made so, and its structure may differ.", "known_errors": "A random sample of defects was repeated, across some tens of amorphous oxides of In or Sn with various other cations. At the same structures, 55 r²SCAN barriers differed in VASP by 0.04 eV (root mean square; 5% of their mean). Against the RPA at the same structures, 227 barriers differed by 14% of their mean in r²SCAN, 8% in HSE06, 7% in DD-PBE0 and 18% in HISS (root mean squares). On average r²SCAN's were 7% lower, and HISS's 7% higher. The following tests are of the same methods in amorphous In–Ga–Zn oxides, and not in this film. At 34 sites r²SCAN's search was repeated with twice the effort and another seed. Of their 50 lowest barriers, 37 stayed within 0.05 eV. The rest moved by a median of 24%, and three several-fold, mostly as the defect began in another form. At the full cutoff and with opposite finite differences, 12 hops' r²SCAN prefactors moved by 0.08 of a decade (root mean square; 20%), but the harmonic approximation itself wasn't tested. Converged again in cells eight times as large, in r²SCAN at the lower cutoff, 61 barriers moved by 0.10 eV (root mean square; 12% of their mean), and most where the defect rearranges the film widely. Nine more had saddles whose filled level lay over r²SCAN's conduction edge or within 0.3 eV of it, and at least four of those ionised. Even with their electrons kept at the defect, the nine fell by 25% on average (17% in HSE06 at those structures), and two by over 75%. ", "lab_check": "Nothing that this method gives for defects in this film has been checked against measurements. Against six measured amorphous oxides with Sn or Mg, HSE06's gaps were on average 31% too narrow, and HISS's and DD-PBE0's 12 and 15% off (root mean squares). What follows is of the same method in oxides of In, Ga and Zn alone. We found no measurement of single hops in a film, or of H⁻'s, so only H⁺'s long-range diffusion was tested. For H⁺ in crystalline In₂O₃, HSE06's diffusivity at 450 °C was 6 times the measured one, within our bar of 30 times, but its activation energy was 44% (0.21 eV) too high, which misses our bar of 25%. In amorphous InGaZnO₄, HSE06's diffusivity (a geometric mean of eight cells) was off from four measured ones by a factor of 12 (from the logarithms' root mean square), within the bar of 30, being about 12 times too low at 100 °C and 19 times too high at 400. Its activation energy was 54% (0.44 eV) over the slope through those four, which misses the bar of 25%, and the other methods' were 46 to 68% over. The search was widened after the first comparison, in which HSE06 had a factor of 14 and 61%. The four are from one study, by way of a later paper's figure, of films rich in H whose ratio we took to be 1:1:1, and don't lie on one line: deuterium's slope up to 200 °C is 0.89 eV, and H's from 300 °C is 1.29. In crystalline ZnO, where we set no bar as measured slopes disagree, HSE06's diffusivity at 300 °C was about 85 times two measured ones, which traps may lower. Models of films' anneals and transistors' drift that were built on like calculations have missed their tests against measurements.", "cell": {"atoms": "In50 Sn10 O95", "side_Å": 12.69, "film's_density_g/cm³": 6.92}, "site": "cell 6, site 109, an O that was chosen at random, apart from its cell's others", "charges": [{"charge": "+1", "start": {"hydrogen_is": "a hydroxyl", "hydrogen": [{"nearest_O_Å": 0.993, "next_O_Å": 1.76, "between_those_O_Å": 2.73, "nearest_O's_metals": "In at 2.11 Å (5 O), In at 2.35 Å (6 O), In at 2.43 Å (6 O)", "Bader_charge_e": 0.6}]}, "search": "18 relaxations at neighbouring places, 22 NEBs and 27 saddles", "hops": [{"hop": "the proton moves to another O", "saddles_on_the_way": 4, "at_the_highest": "H turns on its O", "H_moves_Å": [3.39], "film's_change": {"furthest_move": "O by 0.90 Å", "move_over_0.5_Å": "1 O", "bonds_made": "3 In–O"}, "saddle": {"its_unstable_mode_moves_most": "H", "hydrogen": [{"nearest_O_Å": 0.971, "next_O_Å": 1.96, "between_those_O_Å": 2.74, "nearest_O's_metals": "In at 2.09 Å (5 O), In at 2.35 Å (6 O)", "Bader_charge_e": 0.55}], "atoms_within_3.5_Å_of_the_moving_H_xyz": "H 0.00 0.00 0.00; O 0.39 0.89 0.03; O -0.12 -1.46 -1.30; In 1.94 -0.53 -1.04; In -1.45 1.73 0.57; O 2.00 -1.08 0.99; O -2.68 -0.03 0.48; In -1.89 -2.06 -0.30; In 2.40 0.83 1.82; O -2.05 1.82 -1.61; O 1.93 1.08 -2.39; In 0.95 -2.60 1.87; O -1.21 1.83 2.61; O -0.91 -1.99 2.66; In 0.14 2.19 -2.70", "imaginary_wavenumber_cm⁻¹": 256}, "end": {"hydrogen_is": "a hydroxyl", "hydrogen": [{"nearest_O_Å": 0.991, "next_O_Å": 1.74, "between_those_O_Å": 2.65, "nearest_O's_metals": "In at 2.18 Å (6 O), Sn at 2.30 Å (6 O), In at 2.42 Å (7 O)", "Bader_charge_e": 0.6}]}, "end_over_the_start_eV": {"r²SCAN": 0.43, "HSE06": 0.43, "DD-PBE0": 0.43, "HISS": 0.42, "HSE06, relaxed": 0.43}, "barrier_eV": {"r²SCAN": 0.75, "HSE06": 0.77, "DD-PBE0": 0.77, "HISS": 0.84, "HSE06, relaxed": 0.77}, "barrier's_range_across_methods": {"eV": 0.1, "percent_of_their_mean": 12}, "zero-point_change_eV": -0.03, "other_saddles_that_slow_it": [{"over_r²SCAN's_highest_eV": {"r²SCAN": -0.08, "HSE06": -0.16, "DD-PBE0": -0.15, "HISS": -0.27}, "imaginary_wavenumber_cm⁻¹": 158, "zero-point_change_eV": -0.01, "prefactor_THz": {"100 °C": 23.0, "250 °C": 25.0, "400 °C": 27.0}}, {"over_r²SCAN's_highest_eV": {"r²SCAN": -0.11, "HSE06": -0.13, "DD-PBE0": -0.12, "HISS": -0.15}, "imaginary_wavenumber_cm⁻¹": 838, "zero-point_change_eV": -0.11, "prefactor_THz": {"100 °C": 120.0, "250 °C": 40.0, "400 °C": 23.0}}, {"over_r²SCAN's_highest_eV": {"r²SCAN": -0.13, "HSE06": -0.13, "DD-PBE0": -0.13, "HISS": -0.16}, "imaginary_wavenumber_cm⁻¹": 26, "zero-point_change_eV": -0.01, "prefactor_THz": {"100 °C": 43.0, "250 °C": 48.0, "400 °C": 51.0}}], "rates": {"100 °C": {"prefactor_THz": 130.0, "log10_of_the_rate_per_second": {"r²SCAN": 3.9, "HSE06": 3.6, "DD-PBE0": 3.6, "HISS": 2.7, "HSE06, relaxed": 3.6}, "range_in_decades": 1.1, "H's_rate_over_D's": 1.2}, "250 °C": {"prefactor_THz": 140.0, "log10_of_the_rate_per_second": {"r²SCAN": 6.6, "HSE06": 6.5, "DD-PBE0": 6.5, "HISS": 5.9, "HSE06, relaxed": 6.5}, "range_in_decades": 0.7, "H's_rate_over_D's": 1.3}, "400 °C": {"prefactor_THz": 150.0, "log10_of_the_rate_per_second": {"r²SCAN": 8.0, "HSE06": 8.0, "DD-PBE0": 8.0, "HISS": 7.6, "HSE06, relaxed": 8.0}, "range_in_decades": 0.4, "H's_rate_over_D's": 1.4}}, "notes": ["Its rates, and H's over D's (in r²SCAN), count the other saddles given too, while the barrier and the prefactor beside them are those of r²SCAN's highest alone. A height over it is from single points at both saddles, as the search left them, with spin tested only at a narrow gap. Relaxed HSE06 takes HSE06's."]}, {"hop": "the proton moves to another O", "saddles_on_the_way": 2, "H_moves_Å": [3.0], "film's_change": {"furthest_move": "In by 0.62 Å", "move_over_0.5_Å": "1 In", "bonds_broken": "1 In–O", "bonds_made": "2 In–O"}, "saddle": {"its_unstable_mode_moves_most": "H", "hydrogen": [{"nearest_O_Å": 1.224, "next_O_Å": 1.25, "between_those_O_Å": 2.46, "nearest_O's_metals": "In at 2.17 Å (5 O), In at 2.27 Å (6 O), In at 2.30 Å (6 O)", "Bader_charge_e": 0.6}], "atoms_within_3.5_Å_of_the_moving_H_xyz": "H 0.00 0.00 0.00; O 0.34 1.09 -0.44; O -0.15 -1.14 0.49; In 2.02 -0.64 0.77; In -1.09 0.87 -2.06; O -1.29 0.99 2.29; In -0.90 2.56 0.82; In -1.70 -1.13 2.10; O -2.40 1.64 -0.47; O 2.69 -0.49 -1.39; O 1.58 0.27 2.65; In 2.33 1.70 -1.35; O 0.34 -0.17 -3.18; In 0.32 -3.29 0.64; O 3.07 1.29 0.62", "imaginary_wavenumber_cm⁻¹": 1060}, "end": {"hydrogen_is": "a hydroxyl", "hydrogen": [{"nearest_O_Å": 1.0, "next_O_Å": 1.71, "between_those_O_Å": 2.71, "nearest_O's_metals": "In at 2.20 Å (5 O), In at 2.26 Å (6 O), In at 2.32 Å (6 O)", "Bader_charge_e": 0.6}]}, "end_over_the_start_eV": {"r²SCAN": 0.71, "HSE06": 0.64, "DD-PBE0": 0.65, "HISS": 0.59, "HSE06, relaxed": 0.63}, "barrier_eV": {"r²SCAN": 0.86, "HSE06": 0.86, "DD-PBE0": 0.87, "HISS": 0.9, "HSE06, relaxed": 0.87}, "barrier's_range_across_methods": {"eV": 0.04, "percent_of_their_mean": 4}, "zero-point_change_eV": -0.13, "rates": {"100 °C": {"prefactor_THz": 710.0, "log10_of_the_rate_per_second": {"r²SCAN": 3.2, "HSE06": 3.2, "DD-PBE0": 3.1, "HISS": 2.7, "HSE06, relaxed": 3.2}, "range_in_decades": 0.5, "H's_rate_over_D's": 2.8}, "250 °C": {"prefactor_THz": 260.0, "log10_of_the_rate_per_second": {"r²SCAN": 6.1, "HSE06": 6.1, "DD-PBE0": 6.0, "HISS": 5.7, "HSE06, relaxed": 6.1}, "range_in_decades": 0.4, "H's_rate_over_D's": 2.2}, "400 °C": {"prefactor_THz": 150.0, "log10_of_the_rate_per_second": {"r²SCAN": 7.7, "HSE06": 7.7, "DD-PBE0": 7.7, "HISS": 7.4, "HSE06, relaxed": 7.7}, "range_in_decades": 0.3, "H's_rate_over_D's": 2.0}}}, {"hop": "the proton moves to another O", "saddles_on_the_way": 2, "H_moves_Å": [2.54], "film's_change": {"furthest_move": "O by 0.50 Å", "bonds_made": "1 In–O"}, "saddle": {"its_unstable_mode_moves_most": "H", "hydrogen": [{"nearest_O_Å": 1.166, "next_O_Å": 1.29, "between_those_O_Å": 2.41, "nearest_O's_metals": "In at 2.14 Å (5 O), In at 2.19 Å (5 O), In at 2.22 Å (6 O)", "Bader_charge_e": 0.59}], "atoms_within_3.5_Å_of_the_moving_H_xyz": "H 0.00 0.00 0.00; O 0.73 -0.80 0.43; O -0.44 0.88 -0.84; In 0.92 -0.77 -1.78; In 1.81 0.79 1.50; In -2.12 1.55 0.11; O -0.94 -1.77 -1.72; In 0.16 -2.62 1.40; O 0.46 0.40 3.06; O 3.04 0.81 -0.23; O 1.09 2.76 1.27; O 1.32 0.98 -2.82; O -1.81 1.68 2.16; O -1.73 -2.02 2.09; In -2.63 -2.10 -0.59; O -3.45 -0.13 0.11", "imaginary_wavenumber_cm⁻¹": 908}, "end": {"hydrogen_is": "a hydroxyl", "hydrogen": [{"nearest_O_Å": 0.971, "next_O_Å": 2.44, "between_those_O_Å": 2.86, "nearest_O's_metals": "In at 2.17 Å (5 O), In at 2.24 Å (5 O), In at 2.31 Å (5 O)", "Bader_charge_e": 0.56}]}, "end_over_the_start_eV": {"r²SCAN": 0.7, "HSE06": 0.72, "DD-PBE0": 0.72, "HISS": 0.71, "HSE06, relaxed": 0.72}, "barrier_eV": {"r²SCAN": 1.02, "HSE06": 1.03, "DD-PBE0": 1.03, "HISS": 1.09, "HSE06, relaxed": 1.04}, "barrier's_range_across_methods": {"eV": 0.07, "percent_of_their_mean": 7}, "zero-point_change_eV": -0.12, "rates": {"100 °C": {"prefactor_THz": 1500.0, "log10_of_the_rate_per_second": {"r²SCAN": 1.4, "HSE06": 1.3, "DD-PBE0": 1.2, "HISS": 0.4, "HSE06, relaxed": 1.2}, "range_in_decades": 0.9, "H's_rate_over_D's": 4.3}, "250 °C": {"prefactor_THz": 460.0, "log10_of_the_rate_per_second": {"r²SCAN": 4.8, "HSE06": 4.7, "DD-PBE0": 4.7, "HISS": 4.1, "HSE06, relaxed": 4.7}, "range_in_decades": 0.7, "H's_rate_over_D's": 2.8}, "400 °C": {"prefactor_THz": 260.0, "log10_of_the_rate_per_second": {"r²SCAN": 6.8, "HSE06": 6.7, "DD-PBE0": 6.7, "HISS": 6.2, "HSE06, relaxed": 6.6}, "range_in_decades": 0.5, "H's_rate_over_D's": 2.2}}}]}, {"charge": "−1", "start": {"hydrogen_is": "H on metal", "hydrogen": [{"nearest_O_Å": 2.594, "its_metals": "In at 1.93 Å (5 O), In at 2.15 Å (5 O)", "Bader_charge_e": -0.5}]}, "search": "22 relaxations at neighbouring places, 12 NEBs and 16 saddles", "ionising": "It can give electrons to the conduction band, as it becomes a hydroxyl. In r²SCAN the lowest such way found has its top 0.78 eV over the start. That is only an upper bound, and has no rate, since the band lies well over its true edge at this k-point. That way is lower than any hop that was found at this charge, so in r²SCAN it would probably ionise first.", "hops": [{"hop": "H moves among the metals", "saddles_on_the_way": 1, "H_moves_Å": [3.1], "film's_change": {"furthest_move": "O by 1.98 Å", "move_over_0.5_Å": "2 O", "bonds_broken": "4 In–O", "bonds_made": "3 In–O"}, "saddle": {"its_unstable_mode_moves_most": "O", "hydrogen": [{"nearest_O_Å": 2.255, "its_metals": "In at 1.83 Å (5 O), In at 1.95 Å (5 O), In at 2.38 Å (6 O)", "Bader_charge_e": -0.45}], "moving_O's_metals": "In at 2.07 Å (5 O), In at 2.21 Å (5 O), In at 2.33 Å (6 O)", "atoms_within_3.5_Å_of_the_moving_O_xyz": "O 0.00 0.00 0.00; In -1.10 -0.59 1.65; In 1.38 -1.66 -0.49; In -1.65 1.40 -0.87; H -0.15 -2.05 -1.41; O 0.16 2.66 -0.56; In 2.13 1.80 -0.19; O 2.57 0.01 -1.21; O -2.52 0.90 1.10; O -0.04 0.78 2.99; O -2.53 -1.92 0.47; O 0.52 -3.03 0.95; In -2.09 -2.00 -1.58; O -3.17 -0.03 -1.47", "imaginary_wavenumber_cm⁻¹": 94}, "end": {"hydrogen_is": "H on metal", "hydrogen": [{"nearest_O_Å": 2.138, "its_metals": "In at 1.83 Å (5 O), In at 1.86 Å (6 O)", "Bader_charge_e": -0.42}]}, "end_over_the_start_eV": {"r²SCAN": 0.33, "HSE06": 0.31, "DD-PBE0": 0.32, "HISS": 0.34, "HSE06, relaxed": 0.3}, "barrier_eV": {"r²SCAN": 0.8, "HSE06": 0.88, "DD-PBE0": 0.88, "HISS": 1.03, "HSE06, relaxed": 0.88}, "barrier's_range_across_methods": {"eV": 0.22, "percent_of_their_mean": 25}, "zero-point_change_eV": -0.03, "rates": {"100 °C": {"prefactor_THz": 170.0, "log10_of_the_rate_per_second": {"r²SCAN": 3.4, "HSE06": 2.3, "DD-PBE0": 2.3, "HISS": 0.4, "HSE06, relaxed": 2.3}, "range_in_decades": 3.0, "H's_rate_over_D's": 0.8}, "250 °C": {"prefactor_THz": 180.0, "log10_of_the_rate_per_second": {"r²SCAN": 6.5, "HSE06": 5.8, "DD-PBE0": 5.8, "HISS": 4.4, "HSE06, relaxed": 5.7}, "range_in_decades": 2.1, "H's_rate_over_D's": 0.9}, "400 °C": {"prefactor_THz": 190.0, "log10_of_the_rate_per_second": {"r²SCAN": 8.3, "HSE06": 7.7, "DD-PBE0": 7.7, "HISS": 6.6, "HSE06, relaxed": 7.7}, "range_in_decades": 1.7, "H's_rate_over_D's": 0.9}}}, {"hop": "H moves among the metals", "saddles_on_the_way": 1, "H_moves_Å": [1.85], "film's_change": {"furthest_move": "O by 1.87 Å", "move_over_0.5_Å": "2 O", "bonds_broken": "2 In–O and 1 Sn–O", "bonds_made": "1 In–O"}, "saddle": {"its_unstable_mode_moves_most": "O", "hydrogen": [{"nearest_O_Å": 2.296, "its_metals": "In at 1.84 Å (5 O), Sn at 2.05 Å (5 O), In at 2.44 Å (6 O)", "Bader_charge_e": -0.44}], "moving_O's_metals": "In at 2.04 Å (5 O), In at 2.08 Å (5 O), In at 2.63 Å (6 O)", "atoms_within_3.5_Å_of_the_moving_O_xyz": "O 0.00 0.00 0.00; In -1.05 -0.22 1.74; In 1.57 -1.34 -0.26; H -0.93 -0.04 -2.13; In -1.69 1.85 -0.79; In -1.96 -1.42 -1.47; O -2.16 1.49 1.25; O 2.72 0.35 -1.07; O 0.30 2.91 -0.44; O -2.53 -1.49 0.55; O 0.71 -2.77 1.02; In 2.31 2.18 -0.10; O 0.13 1.05 3.08; O 1.64 -1.66 -2.37", "imaginary_wavenumber_cm⁻¹": 102}, "end": {"hydrogen_is": "H on metal", "hydrogen": [{"nearest_O_Å": 2.239, "its_metals": "Sn at 1.72 Å (5 O)", "Bader_charge_e": -0.37}]}, "end_over_the_start_eV": {"r²SCAN": 0.44, "HSE06": 0.54, "DD-PBE0": 0.53, "HISS": 0.72, "HSE06, relaxed": 0.54}, "barrier_eV": {"r²SCAN": 0.96, "HSE06": 0.95, "DD-PBE0": 0.95, "HISS": 1.04, "HSE06, relaxed": 0.95}, "barrier's_range_across_methods": {"eV": 0.1, "percent_of_their_mean": 10}, "zero-point_change_eV": -0.01, "rates": {"100 °C": {"prefactor_THz": 49.0, "log10_of_the_rate_per_second": {"r²SCAN": 0.8, "HSE06": 0.8, "DD-PBE0": 0.8, "HISS": -0.4, "HSE06, relaxed": 0.9}, "range_in_decades": 1.3, "H's_rate_over_D's": 0.8}, "250 °C": {"prefactor_THz": 56.0, "log10_of_the_rate_per_second": {"r²SCAN": 4.5, "HSE06": 4.6, "DD-PBE0": 4.6, "HISS": 3.7, "HSE06, relaxed": 4.6}, "range_in_decades": 0.9, "H's_rate_over_D's": 0.9}, "400 °C": {"prefactor_THz": 60.0, "log10_of_the_rate_per_second": {"r²SCAN": 6.6, "HSE06": 6.6, "DD-PBE0": 6.6, "HISS": 6.0, "HSE06, relaxed": 6.7}, "range_in_decades": 0.7, "H's_rate_over_D's": 0.9}}}]}], "note_on_the_runs": "A run of rough relaxations has up to four, with the time of all and the steps of the longest.", "run_times": ["rough r²SCAN relaxations of a search, in our DFT code, 11 runs (156 atoms): 144 to 1,903 s each on 4 vCPUs (AMD EPYC, Intel Xeon).", "rough r²SCAN bands, with their saddles and descents, in our DFT code, 34 runs (156 atoms): 310 to 5,681 s each on 4 vCPUs (AMD EPYC, Intel Xeon).", "r²SCAN saddle search and single point, in our DFT code, 6 runs (156 atoms): 187 to 1,096 s each on 8 vCPUs (AMD EPYC, Intel Xeon).", "single points in HSE06, DD-PBE0, HISS, with the search for lower states, in our DFT code, 10 runs (156 atoms): 669 to 1,946 s each on 16 vCPUs (AMD EPYC, Intel Xeon).", "HSE06 saddle search and single point, in our DFT code, 5 runs (156 atoms): 1,208 to 2,230 s each on 16 vCPUs (Intel Xeon).", "r²SCAN relaxation and single point, in our DFT code, 5 runs (156 atoms): 127 to 659 s each on 8 vCPUs (AMD EPYC, Intel Xeon).", "HSE06 relaxation and single point, in our DFT code, 5 runs (156 atoms): 415 to 1,964 s each on 16 vCPUs (AMD EPYC, Intel Xeon).", "the whole cell's rough r²SCAN force constants, by finite differences, in our DFT code, 7 runs (156 atoms): 2,749 to 9,423 s each on 16 vCPUs (AMD EPYC, Intel Xeon).", "the whole cell's rough r²SCAN force constants, by finite differences, in our DFT code, 3 runs (156 atoms): 149 to 218 s each on one H100.", "single points in r²SCAN, HSE06, DD-PBE0, HISS, with the search for lower states, in our DFT code, 4 runs (156 atoms): 37 to 48 s each on one H100."]}